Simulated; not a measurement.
{"formula": "IrIBr6", "space_group": "C2/m", "property": "orbital make-up of the electronic states", "method": {"name": "r²SCAN+rVV10, with Löwdin's projections of the states", "program": "our DFT code", "known_error": "In our tests on 61 crystals, our DFT code and VASP agreed within 0.05 eV on a centre and 1 point on a share nine times in ten, but another choice of orbitals often changes a share by 10 to 60% of itself, and typically moves a centre by 0.1 eV, or by 0.3 for an early metal's d and 0.7 for a metal's p."}, "notes": ["Our DFT code projects the states on free atoms' orbitals, made orthogonal by Löwdin's method, and our own script averages over energy, so counts and shares are approximate.", "A shell's centre is the mean energy of the middle 80% of its filled states, over all its element's atoms, and its marks are the means around their 10% and 90% points. Its count includes its share of the bonds, so a formally empty shell has one too.", "Energies are from the Fermi level, and states are counted down to −12 eV, or −17 for I 5p and Br 4p. A shell may have gaps between its marks, so its centre is a mean and needn't be a level. Weight in a distant band can pull a mark far out, and the centre too.", "Densities of states are of both spins, and are converged to about 5%, except beside narrow peaks and in dips. Those at the Fermi level are averaged over about 0.1 eV, so beside a steep edge they take in its tail.", "The rest of the states lies in shells that aren't named, such as most elements' outer s, or in no orbital, as between the atoms. Most metals' empty p shells aren't projected on, so their neighbours' counts and shares take in part of that weight.", "These states are calculated without spin–orbit coupling, which would split Br 4p, I 5p and Ir 5d."], "caution": "The crystal's structure or ground state is in some doubt; see the notes after the results.", "values": {"filled_shells": {"Ir 5d": {"electrons_per_atom": 7.4, "centre_eV": -3.22, "lower_mark_eV": -5.0, "upper_mark_eV": -0.5}, "I 5p": {"electrons_per_atom": 4.7, "centre_eV": -2.34, "lower_mark_eV": -5.4, "upper_mark_eV": -0.7}, "Br 4p": {"electrons_per_atom": 5.2, "centre_eV": -2.67, "lower_mark_eV": -5.2, "upper_mark_eV": -0.6}}, "states_at_the_fermi_level_per_eV_per_atom": 0.67, "mean_states_per_eV_per_atom_in_ranges_from_the_fermi_level": {"−1.5 to 0 eV": 1.01, "−0.3 to 0 eV": 0.79, "0 to 0.3 eV": 0.67, "0 to 1.5 eV": 0.17}, "shares_at_the_fermi_level_percent": {"Br 4p": 68, "Ir 5d": 21, "I 5p": 10, "the rest": 1}, "states_at_the_fermi_level_per_eV_per_atom_of_its_element": {"Ir 5d": 1.15, "I 5p": 0.52, "Br 4p": 0.6}}, "structure": {"cell": {"a": 6.146, "b": 11.037, "c": 8.071, "beta": 88.87}, "sites": [["Ir", "2a", 0, 0, 0], ["I", "2c", 0, 0, 0.5], ["Br", "4i", 0.2679, 0, 0.766], ["Br", "8j", 0.2108, 0.156, 0.1415]], "relaxed_in": "r²SCAN+rVV10", "starting_structure": "a calculated one from the Alexandria database"}, "ground_state": {"method": "r²SCAN+rVV10", "program": "our DFT code", "energy_above_hull_meV_per_atom": 105, "magnetic_order": "none"}, "notes_on_the_results": {"notes": ["Within 1.5 eV of the Fermi level the density of states, per eV and atom and averaged over about 0.1 eV, is highest (1.25) at −1.35 eV. It stays above half of that from −2.48 to +0.23 eV, which reaches beyond those 1.5 eV. Unaveraged, it is under 0.002, as in a gap or a very light band, from about +0.42 to +1.57 eV.", "The remaining notes are on the crystal's structure and ground state.", "In our runs, under 1% of the halogen-rich crystals that began from a measured structure were metals without moments. So the real crystal may distort, split its valences or take moments, and have a gap, though HSE06 seldom opened one in such a metal's own structure."]}, "run_times": {"this_property": ["Our DFT code, r²SCAN+rVV10 single point with density of states (8 atoms, 245 k-points, 1,152-point k-mesh for the density of states): 62 s on 16 vCPUs (Intel Xeon)."]}}